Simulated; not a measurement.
{"material": "amorphous Ge₄₂Sb₁₉Se₃₉", "family": "selector and phase-change alloys", "design": {"base": "Ge", "second": "Se", "second_percent": 39, "third": "Sb", "third_percent": 19, "fourth": null, "fourth_percent": 0}, "nominal_atomic_percent": {"Ge": 42.0, "Sb": 19.0, "Se": 39.0}, "method": "One cell of this glass, which learned potentials quenched from the melt and DFT then relaxed. One cell's values scatter about the glass's. The melts were cooled under a load, which was chosen to bring six trial glasses near their measured densities. So fast a quench leaves more disorder than a real glass has, and the composition may really crystallise or unmix. VASP then calculated the cells in r²SCAN+rVV10 at one k-point, without spin. A cell counts as relaxed if no force is over 0.15 eV/Å. A learned potential proposes how the ions follow a strain or a field, and directions in which it slides are pinned. That can leave one cell's modulus a fifth too high. The moduli are Voigt's averages, an upper bound. Neighbours are counted within 0.4 Å of the sum of their covalent radii but not across four-membered rings, and their means are over the atoms. The mean bond length averages each kind of bond's median. The formation energy is from the elements' crystals and molecules, whose runs had their own cutoff and k-meshes, with no correction. The electrons' responses are plain r²SCAN's. The spectrum is of independent electrons on a finer mesh, with the empty bands raised by HSE06's shift. Tauc's line is fitted where α is 100,000 to 400,000 per cm. The index is at 1550 nm, from that spectrum alone. The index leaves out the defects' absorption, below the Tauc gap or under 0.25 eV in r²SCAN. A nearly gapless cell's index can be a fifth from the others'.", "check_against_measurements": {"summary": "Against measurements on chalcogenide films and glasses, this method's mean error, and its root-mean-square error in a change, were: density 3% low and 4% (32 cases, and 1 with no value); Young's modulus 14% low and 20% (32 cases); index 7% high and 11% (18 cases); dielectric constant κ 4% high and 24% (8 cases, and 2 with no value); Tauc gap 22% low and 29% (27 cases). Over amorphous materials of all sorts, they were 1% high and 2% for 50 bond lengths, and 1% high and 13% for 53 coordination numbers. Between like materials the Tauc gap did no better than predicting no change. There were too few cases to judge dielectric constant κ. No formation energy or thermal conductivity was compared.", "properties": {"density": {"bar": "met", "least_change_taken_as_resolved": "10%"}, "Young's modulus": {"bar": "missed, with an error in a change of 20%, against a bar of 13% and 44% for predicting no change", "least_change_taken_as_resolved": "22%"}, "refractive index": {"bar": "missed, with an error in a change of 11%, against a bar of 3.5% and 22% for predicting no change", "least_change_taken_as_resolved": "13%"}, "mean bond length": {"bar": "missed, with an error in a change of 2.7% among films, against a bar of 2% and 22% for predicting no change", "least_change_taken_as_resolved": "4%"}, "mean coordination number": {"bar": "missed, with an error in a change of 13% (15% among films), against a bar of 10% and 69% for predicting no change", "least_change_taken_as_resolved": "17%"}}, "failed": {"Tauc gap, between like materials": "an error in a change of 29%, against a bar of 9% and 24% for predicting no change"}}, "doubts": ["Its gap in r²SCAN is under 0.25 eV on the spectrum's finer mesh, and defect levels often inflate such a cell's ε∞, which here is 14.6."], "atoms_in_the_cell": {"Ge": 43, "Sb": 20, "Se": 40}, "density_g_per_cm3": 5.005, "youngs_modulus_gpa": 30.401, "mean_coordination": 3.068, "mean_bond_length_angstrom": 2.547, "formation_energy_ev_per_atom": -0.047, "static_dielectric_constant": 27.118, "refractive_index": 3.926, "tauc_gap_ev": 0.721, "bulk_modulus_gpa": 22.208, "shear_modulus_gpa": 11.952, "electronic_dielectric_constant": 14.586, "hse06_gap_between_levels_at_gamma_ev": 0.565, "failures": [], "structure_from_the_learned_potential": {"cubic_cell_side_angstrom": 14.236, "positions_angstrom": {"Ge": [[4.587, 3.063, 6.585], [3.849, 6.752, 6.339], [1.418, 1.256, 2.589], [6.128, 7.803, 8.897], [8.062, 11.449, 12.245], [7.631, 12.926, 10.33], [13.286, 4.31, 2.532], [2.847, 9.107, 9.633], [5.03, 5.103, 1.486], [13.871, 0.098, 12.554], [3.946, 13.568, 5.077], [2.592, 8.731, 7.148], [1.038, 4.799, 7.218], [13.744, 2.419, 13.626], [0.439, 7.311, 4.451], [3.029, 5.621, 10.291], [5.644, 7.746, 4.986], [7.398, 12.226, 5.061], [10.512, 9.075, 4.997], [5.615, 10.876, 2.206], [12.109, 12.415, 4.576], [2.934, 6.566, 1.419], [1.828, 12.422, 12.306], [11.038, 8.465, 1.375], [4.668, 5.861, 8.448], [5.744, 11.781, 9.207], [5.968, 3.428, 13.992], [5.285, 9.618, 10.369], [12.081, 5.204, 0.597], [10.048, 1.227, 5.615], [10.525, 11.811, 12.389], [4.384, 9.537, 3.862], [5.107, 0.575, 6.933], [9.75, 9.135, 10.2], [11.396, 14.113, 12.379], [6.919, 9.164, 12.329], [10.41, 4.298, 5.239], [1.381, 4.623, 1.665], [4.998, 14.04, 0.007], [9.159, 10.92, 3.883], [12.761, 5.328, 4.786], [8.232, 0.83, 13.572], [6.006, 11.129, 6.825]], "Sb": [[3.495, 11.0, 5.979], [7.465, 1.38, 11.039], [7.951, 14.195, 6.697], [7.625, 6.649, 3.554], [0.368, 11.762, 3.844], [10.459, 1.064, 10.181], [9.896, 6.091, 8.313], [14.153, 12.639, 1.019], [8.502, 6.565, 13.736], [4.04, 13.818, 9.215], [9.749, 12.928, 8.689], [13.102, 1.726, 1.949], [4.893, 9.932, 13.967], [2.784, 7.856, 13.303], [1.341, 0.042, 4.943], [12.983, 1.759, 8.695], [2.016, 3.106, 10.409], [1.756, 12.579, 8.052], [5.816, 13.384, 3.197], [12.851, 9.028, 12.351]], "Se": [[12.338, 9.127, 3.32], [10.459, 0.982, 0.024], [7.982, 6.73, 9.953], [1.354, 7.319, 10.288], [9.858, 5.38, 1.466], [2.431, 8.534, 2.863], [4.416, 6.153, 12.205], [10.866, 7.503, 11.734], [1.334, 10.928, 10.117], [4.346, 12.116, 12.552], [10.367, 2.945, 7.272], [13.814, 3.922, 9.924], [6.964, 8.844, 6.765], [0.17, 0.137, 10.149], [2.911, 3.085, 2.739], [4.9, 1.766, 12.503], [13.152, 7.403, 0.397], [2.356, 2.65, 7.784], [0.317, 8.512, 6.608], [1.507, 3.773, 13.629], [5.909, 3.867, 8.511], [10.422, 12.731, 2.91], [6.183, 4.443, 3.477], [7.18, 1.946, 1.175], [1.133, 10.739, 13.958], [7.465, 12.862, 14.175], [11.392, 10.971, 6.301], [13.822, 3.427, 5.823], [7.574, 4.425, 12.514], [7.837, 9.973, 2.084], [12.084, 4.019, 12.82], [11.728, 10.645, 14.163], [2.341, 5.5, 5.067], [6.331, 7.099, 1.001], [2.263, 13.883, 1.033], [12.273, 0.303, 5.667], [11.667, 10.976, 10.473], [9.625, 2.593, 3.725], [10.929, 8.384, 8.148], [8.478, 5.59, 6.034]]}}, "structure_relaxed_by_dft": {"cubic_cell_side_angstrom": 14.248, "positions_angstrom": {"Ge": [[4.588, 3.143, 6.594], [3.933, 6.644, 6.311], [1.396, 1.188, 2.522], [6.171, 7.801, 8.926], [7.988, 11.553, 12.213], [7.527, 12.972, 10.25], [13.446, 4.365, 2.496], [2.867, 9.105, 9.589], [5.261, 5.229, 1.476], [13.738, 0.143, 12.739], [3.953, 13.507, 4.957], [2.674, 8.635, 7.119], [1.014, 4.785, 7.223], [13.674, 2.515, 13.608], [0.413, 7.266, 4.477], [3.091, 5.628, 10.308], [5.706, 7.766, 5.019], [7.402, 12.216, 5.085], [10.452, 9.028, 5.14], [5.707, 10.823, 2.214], [12.177, 12.3, 4.704], [3.101, 6.509, 1.566], [1.838, 12.322, 12.378], [11.091, 8.399, 1.585], [4.733, 5.837, 8.461], [5.639, 11.84, 9.143], [5.594, 3.853, 13.561], [5.272, 9.663, 10.352], [12.246, 5.369, 0.603], [10.148, 1.187, 5.455], [10.45, 11.939, 12.313], [4.458, 9.516, 3.851], [5.007, 0.602, 6.766], [9.7, 9.09, 10.209], [11.276, 0.035, 12.317], [6.949, 9.229, 12.263], [10.491, 4.314, 5.162], [1.528, 4.572, 1.643], [5.035, 14.157, 0.007], [9.19, 10.91, 3.94], [12.841, 5.329, 4.741], [8.042, 0.951, 13.482], [5.978, 11.098, 6.815]], "Sb": [[3.453, 10.954, 5.948], [7.052, 1.285, 10.98], [7.917, 0.08, 6.573], [7.726, 6.737, 3.661], [0.432, 11.704, 3.95], [10.436, 1.341, 10.15], [9.846, 5.926, 8.388], [14.111, 12.519, 1.107], [8.584, 7.02, 13.865], [3.799, 13.793, 8.993], [9.687, 13.183, 8.644], [13.098, 1.823, 1.918], [4.944, 9.796, 14.031], [2.834, 7.836, 13.482], [1.322, 0.032, 4.939], [13.042, 1.63, 8.827], [2.046, 3.066, 10.406], [1.547, 12.41, 7.886], [5.916, 13.355, 3.123], [12.777, 9.165, 12.428]], "Se": [[12.389, 8.958, 3.564], [10.265, 1.117, 14.215], [7.942, 6.629, 10.015], [1.423, 7.325, 10.36], [10.157, 5.802, 1.686], [2.494, 8.507, 2.904], [4.539, 6.32, 12.166], [10.811, 7.515, 11.845], [1.291, 10.845, 10.066], [4.275, 11.823, 12.571], [10.519, 2.89, 7.133], [13.871, 3.897, 9.928], [7.045, 8.845, 6.827], [0.187, 0.092, 10.402], [3.001, 2.931, 2.641], [4.677, 0.933, 11.994], [13.256, 7.603, 0.44], [2.36, 2.636, 7.765], [0.374, 8.374, 6.692], [1.511, 3.775, 13.594], [5.924, 3.796, 8.58], [10.529, 12.711, 3.002], [6.294, 4.53, 3.524], [6.612, 1.951, 0.847], [1.055, 10.605, 14.016], [7.432, 12.935, 14.152], [11.386, 10.907, 6.441], [13.882, 3.396, 5.741], [7.886, 4.725, 12.97], [7.976, 10.04, 2.029], [12.049, 4.184, 12.859], [11.583, 10.795, 14.115], [2.369, 5.425, 5.07], [6.409, 7.338, 1.251], [2.244, 13.705, 1.101], [12.337, 0.182, 5.772], [11.533, 10.994, 10.392], [9.802, 2.621, 3.576], [10.955, 8.191, 8.217], [8.504, 5.484, 6.076]]}}, "run_times": ["melt and quench on a learned NEP in LAMMPS, and an anneal on PET-MAD-S 1.6, 6 runs (97 to 103 atoms): 960 to 1,642 s each on 4 vCPUs (AMD EPYC).", "r²SCAN+rVV10 relaxation in VASP, 6 runs (97 to 103 atoms): 566 to 858 s each on 16 vCPUs (AMD EPYC, Intel Xeon).", "r²SCAN response to a field in VASP, 3 runs (97 to 103 atoms): 2,032 to 3,046 s each on 16 vCPUs (AMD EPYC).", "r²SCAN+rVV10 force constants in VASP, 3 runs (97 to 103 atoms): 485 to 536 s each on 16 vCPUs (AMD EPYC).", "r²SCAN+rVV10 elastic constants in VASP, 6 runs (97 to 103 atoms): 565 to 1,354 s each on 16 vCPUs (AMD EPYC, Intel Xeon).", "HSE06 levels in VASP, 4 runs (97 to 103 atoms): 100 to 177 s each on 16 vCPUs (AMD EPYC, Intel Xeon).", "r²SCAN optical spectrum in VASP, 4 runs (97 to 103 atoms): 397 to 749 s each on 16 vCPUs (AMD EPYC).", "r²SCAN response to a field in VASP, with no result: 67 s on 16 vCPUs (Intel Xeon)."]}